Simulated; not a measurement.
{"material": "amorphous Zr₀.₆Y₀.₄O₁.₈ on monolayer MoS₂", "family": "amorphous insulators on monolayer channels", "design": {"channel": "MoS2", "host": "Zr", "guest": "Y", "share": 0.4, "nitrogen": 0}, "what": "one periodic stack of amorphous Zr₀.₆Y₀.₄O₁.₈ and monolayer MoS₂, with two interfaces", "formula": "Mo12Y16Zr24H8O76S24", "method": "A stack is periodic, with one perfect trigonal prismatic sheet of 12 formula units between the two faces of a film of the insulator. The film was melted and quenched alone by the learned potential PET-MAD, with every mass set to 25 u, and four hydrogens on each face, which extra anions balance (two H₂O in an oxide). Restraints kept it within 21 Å, the anions apart, and each hydrogen on an anion near its face. That potential, with D3's dispersion, laid the sheet on the film and set the stack's height. Then r²SCAN+rVV10 relaxed its atoms for up to about eight steps at Γ, and r²SCAN at one other k-point lined up the sheet and the film's middle by the potentials at their atoms. The insulator's edges are medians over 6 cells of the glass alone, which PET-MAD quenched and r²SCAN relaxed. They are from PBE0 with 1/ε∞ of exact exchange, in one snapshot of PET-MAD's zero-point and 300 K vibrations. The sheet is cut from the 2H crystal, as r²SCAN+rVV10 relaxes that. Its edges are the free sheet's in HSE06, each moved as spin–orbit coupling moves r²SCAN's. The code is our DFT code, but for the crystal, the spin–orbit shifts and the glass's ε∞, which are VASP's.", "check_against_measurements": {"summary": "This method failed its check, against 20 barriers for holes by photoemission on MoS₂ and WS₂ of one or more layers. A change of insulator was 1.31 eV off (root mean square), where 0.5 was allowed and predicting no change gives 1.28. The values were 1.0 eV off, and the worst, one each of TiO₂ and ZnO, 2.5 eV. Three changes of channel on silica were 0.95 eV off, against 0.57. Six conduction edges by internal photoemission were from 0.4 eV too low to 1.4 eV too high. These figures are from before hydrogen was tethered to the anions in the melt. The channel's gap, which the barrier for electrons subtracts, is unchecked, as are the density, the permittivity and the bonds.", "properties": {}}, "caveats": ["The barriers rest on the dipoles of the film's faces, which the potential and the assumed amount of hydrogen set, and the standard errors leave that out. The potential feels no long-range field, and nothing keeps a film unpolarised. So a stack's barriers are for the film's middle, between faces whose own can differ by 2 eV. An insulator that is grown on a sheet may meet it quite differently, and its screening of the sheet's gap isn't included.", "A stack has a gap if r²SCAN gives it over 0.3 eV at its one k-point. The others are averaged in, and the mean is unsound if they are the majority.", "By our own rule, a cell is partly crystallised if its cations' strongest Bragg peak is over half a perfect crystal's. Glassy ones have 0.15 to 0.4 of it, and some lie between.", "The hybrid's gaps of these glasses can miss those of real films by about 2 eV either way. Silica's is 9.9 eV against a measured 8.9 (Afanas'ev and Stesmans, 2000).", "The quick quench leaves defects in some films, such as molecules of water, or silicon with under four anions."], "against_photoemission": "This very pair wasn't compared. In the check's ZrO₂ on monolayer MoS₂, the barrier for holes is 1.51 eV below one group's measured value. In the check's ZrO₂ on multilayer MoS₂, the barrier for holes is 0.23 eV above one group's measured value. Those two groups' measurements conflict by about 1.7 eV, once the calculated change with thickness is allowed for. This design may miss by another amount.", "this_stack": {"electron_barrier_ev": 2.737, "hole_barrier_ev": 0.869, "r2scan_gap_at_one_k_point_ev": 2.059}, "mean_of_all_stacks": {"electron_barrier_ev": 2.706, "hole_barrier_ev": 0.896, "percent_with_a_gap": 100.0}, "partly_crystallised": false, "strongest_bragg_peak_of_the_cations": 0.298, "closest_pair_across_without_hydrogen": {"atoms": "S–O", "angstrom": 2.81}, "hydrogens_on_no_anion": 0, "oxygens_with_two_or_more_hydrogens": 0, "quench_ps": 14.1, "structure_from_learned_potential": {"lattice_angstrom": [[11.0, 0.0, 0.0], [-5.5, 9.526, 0.0], [0.0, 0.0, 23.914]], "sites_fractional": [["Mo", 0.179, 0.6739, 0.0631], ["S", 0.8449, 0.3412, 0.9977], ["S", 0.8423, 0.3407, 0.1273], ["Mo", 0.3452, 0.0079, 0.0631], ["S", 0.0118, 0.6745, 0.9985], ["S", 0.0121, 0.6738, 0.1277], ["Mo", 0.1778, 0.1734, 0.0638], ["S", 0.8453, 0.8408, 0.9976], ["S", 0.8451, 0.8414, 0.1268], ["Mo", 0.343, 0.506, 0.063], ["S", 0.0118, 0.1746, 0.9984], ["S", 0.0096, 0.1726, 0.1284], ["Mo", 0.5108, 0.8403, 0.0614], ["S", 0.1773, 0.5063, 0.9984], ["S", 0.1775, 0.5073, 0.1286], ["Mo", 0.512, 0.3407, 0.0634], ["S", 0.1783, 0.0072, 0.9985], ["S", 0.1783, 0.0066, 0.1287], ["Mo", 0.6771, 0.673, 0.0624], ["S", 0.3457, 0.3409, 0.9994], ["S", 0.3449, 0.3411, 0.1285], ["Mo", 0.8445, 0.0078, 0.0621], ["S", 0.5097, 0.6717, 0.9972], ["S", 0.5082, 0.6724, 0.1266], ["Mo", 0.6768, 0.1745, 0.0619], ["S", 0.3437, 0.8411, 0.9974], ["S", 0.3469, 0.8414, 0.1273], ["Mo", 0.8434, 0.5071, 0.0628], ["S", 0.51, 0.1744, 0.9978], ["S", 0.5119, 0.1741, 0.1279], ["Mo", 0.0123, 0.8412, 0.0631], ["S", 0.6774, 0.5067, 0.9975], ["S", 0.6782, 0.5086, 0.1282], ["Mo", 0.0104, 0.3399, 0.0635], ["S", 0.6784, 0.0079, 0.9962], ["S", 0.6773, 0.0087, 0.1263], ["O", 0.1494, 0.2556, 0.2743], ["O", 0.7551, 0.7687, 0.8499], ["O", 0.2669, 0.6235, 0.7685], ["Y", 0.5375, 0.1596, 0.6435], ["Zr", 0.4792, 0.3651, 0.7632], ["Y", 0.3819, 0.6607, 0.5765], ["Zr", 0.4888, 0.4056, 0.353], ["O", 0.1222, 0.9073, 0.3215], ["O", 0.7197, 0.8008, 0.4326], ["Y", 0.2394, 0.8625, 0.6225], ["O", 0.25, 0.8966, 0.7578], ["O", 0.5214, 0.8841, 0.562], ["O", 0.5075, 0.6614, 0.65], ["Zr", 0.0417, 0.3726, 0.3034], ["O", 0.7656, 0.2435, 0.6815], ["Zr", 0.0747, 0.3222, 0.5529], ["O", 0.4768, 0.3052, 0.5913], ["O", 0.9012, 0.6467, 0.4549], ["O", 0.6707, 0.0607, 0.3661], ["O", 0.5964, 0.4863, 0.4377], ["Y", 0.2307, 0.611, 0.3993], ["O", 0.914, 0.1663, 0.5069], ["Zr", 0.9036, 0.6545, 0.69], ["Zr", 0.8568, 0.394, 0.6132], ["O", 0.9453, 0.7728, 0.7643], ["O", 0.7836, 0.729, 0.6544], ["O", 0.9687, 0.4043, 0.3813], ["Y", 0.2032, 0.046, 0.4959], ["O", 0.9092, 0.5054, 0.7504], ["O", 0.9741, 0.1808, 0.3527], ["Zr", 0.2817, 0.2354, 0.6283], ["O", 0.7883, 0.8483, 0.542], ["O", 0.2683, 0.422, 0.6002], ["Y", 0.4084, 0.7517, 0.2763], ["O", 0.2339, 0.7316, 0.5472], ["O", 0.7373, 0.4598, 0.6605], ["Zr", 0.7556, 0.7256, 0.2874], ["O", 0.5561, 0.8324, 0.768], ["O", 0.1749, 0.1781, 0.8936], ["Zr", 0.1361, 0.9926, 0.7394], ["Y", 0.7794, 0.9638, 0.8127], ["Zr", 0.0994, 0.0867, 0.3333], ["O", 0.3956, 0.3917, 0.6905], ["O", 0.9049, 0.9419, 0.3019], ["Y", 0.4717, 0.085, 0.3523], ["Zr", 0.8239, 0.4743, 0.387], ["Zr", 0.1582, 0.2492, 0.8205], ["O", 0.5315, 0.5885, 0.5316], ["O", 0.3709, 0.029, 0.5517], ["O", 0.8394, 0.0596, 0.6161], ["O", 0.0943, 0.1216, 0.679], ["O", 0.5297, 0.0043, 0.2688], ["Y", 0.842, 0.1971, 0.426], ["O", 0.9972, 0.6205, 0.6212], ["Zr", 0.0508, 0.6999, 0.2748], ["Zr", 0.7262, 0.6686, 0.4872], ["O", 0.4336, 0.0739, 0.4437], ["Y", 0.9177, 0.1671, 0.7007], ["O", 0.4128, 0.7295, 0.4604], ["O", 0.6338, 0.3339, 0.3506], ["O", 0.2332, 0.7649, 0.2423], ["O", 0.1326, 0.1491, 0.564], ["O", 0.8413, 0.6647, 0.3518], ["Zr", 0.0397, 0.8092, 0.3966], ["Zr", 0.017, 0.6602, 0.5305], ["O", 0.0901, 0.3749, 0.868], ["O", 0.076, 0.6636, 0.3626], ["O", 0.6578, 0.8238, 0.2309], ["O", 0.6336, 0.0065, 0.4703], ["Zr", 0.6434, 0.7526, 0.7114], ["O", 0.062, 0.8568, 0.5548], ["O", 0.3696, 0.4373, 0.8148], ["O", 0.9535, 0.6044, 0.8618], ["Y", 0.7607, 0.0248, 0.2893], ["O", 0.1796, 0.8249, 0.459], ["O", 0.2067, 0.4492, 0.4918], ["Zr", 0.735, 0.3048, 0.7592], ["Y", 0.2389, 0.4844, 0.6914], ["O", 0.2729, 0.6884, 0.6622], ["O", 0.3661, 0.4785, 0.3923], ["O", 0.8789, 0.229, 0.2472], ["Y", 0.0719, 0.5164, 0.8084], ["Y", 0.6064, 0.5295, 0.6135], ["O", 0.9806, 0.4511, 0.5395], ["O", 0.0833, 0.013, 0.4155], ["O", 0.7536, 0.3346, 0.4489], ["O", 0.5378, 0.2296, 0.732], ["O", 0.776, 0.5618, 0.5493], ["O", 0.3916, 0.8249, 0.3618], ["O", 0.7898, 0.1724, 0.7913], ["O", 0.6921, 0.2372, 0.5707], ["Zr", 0.732, 0.9949, 0.5454], ["Zr", 0.3746, 0.8221, 0.7345], ["Zr", 0.8, 0.637, 0.8179], ["O", 0.3393, 0.201, 0.3386], ["Y", 0.9534, 0.9381, 0.6124], ["Y", 0.5667, 0.268, 0.5024], ["O", 0.0879, 0.3445, 0.756], ["O", 0.6598, 0.4119, 0.8126], ["O", 0.0105, 0.0589, 0.7945], ["Zr", 0.5817, 0.8546, 0.4039], ["O", 0.2843, 0.1879, 0.7771], ["O", 0.0609, 0.8578, 0.6701], ["O", 0.3592, 0.267, 0.483], ["O", 0.2336, 0.5445, 0.3124], ["O", 0.8891, 0.712, 0.2375], ["O", 0.3034, 0.0812, 0.6617], ["O", 0.8067, 0.9419, 0.7236], ["O", 0.9625, 0.49, 0.2733], ["O", 0.5686, 0.5354, 0.2916], ["O", 0.6148, 0.8014, 0.3279], ["Zr", 0.4021, 0.9055, 0.4955], ["O", 0.0193, 0.3534, 0.6353], ["O", 0.645, 0.5914, 0.7508], ["Zr", 0.389, 0.4541, 0.4726], ["O", 0.4562, 0.9485, 0.6693], ["H", 0.8458, 0.2838, 0.2279], ["H", 0.2258, 0.2914, 0.248], ["H", 0.5078, 0.0261, 0.2323], ["H", 0.6816, 0.8329, 0.1918], ["H", 0.9706, 0.6263, 0.9012], ["H", 0.3868, 0.5318, 0.8182], ["H", 0.0974, 0.3731, 0.908], ["H", 0.2398, 0.2199, 0.924]]}, "structure_after_r2scan": {"lattice_angstrom": [[11.0, 0.0, 0.0], [-5.5, 9.526, 0.0], [0.0, 0.0, 23.914]], "sites_fractional": [["Mo", 0.2104, 0.7001, 0.0608], ["S", 0.8768, 0.3671, 0.9954], ["S", 0.8759, 0.3678, 0.1259], ["Mo", 0.3768, 0.0334, 0.061], ["S", 0.0439, 0.7004, 0.9955], ["S", 0.0439, 0.7, 0.1258], ["Mo", 0.2094, 0.1994, 0.0607], ["S", 0.8776, 0.867, 0.9948], ["S", 0.8779, 0.8669, 0.1246], ["Mo", 0.3757, 0.5324, 0.0599], ["S", 0.0428, 0.2008, 0.996], ["S", 0.0428, 0.1992, 0.1263], ["Mo", 0.5433, 0.8664, 0.0596], ["S", 0.209, 0.5331, 0.9953], ["S", 0.2105, 0.5335, 0.1263], ["Mo", 0.544, 0.367, 0.0608], ["S", 0.2106, 0.0333, 0.9956], ["S", 0.2101, 0.0332, 0.1264], ["Mo", 0.7098, 0.6996, 0.06], ["S", 0.3774, 0.3661, 0.9958], ["S", 0.3765, 0.3668, 0.126], ["Mo", 0.8767, 0.0337, 0.0602], ["S", 0.5429, 0.6992, 0.9944], ["S", 0.5407, 0.6979, 0.1245], ["Mo", 0.71, 0.2004, 0.0604], ["S", 0.3762, 0.8671, 0.9951], ["S", 0.378, 0.8663, 0.1258], ["Mo", 0.8763, 0.534, 0.0606], ["S", 0.5429, 0.2, 0.9954], ["S", 0.544, 0.2002, 0.1262], ["Mo", 0.0444, 0.8671, 0.0606], ["S", 0.7098, 0.533, 0.9949], ["S", 0.7102, 0.5343, 0.1261], ["Mo", 0.0428, 0.3667, 0.0613], ["S", 0.7104, 0.034, 0.9945], ["S", 0.7095, 0.0336, 0.1252], ["O", 0.146, 0.2495, 0.2773], ["O", 0.7395, 0.7567, 0.8493], ["O", 0.2483, 0.6132, 0.771], ["Y", 0.52, 0.1422, 0.639], ["Zr", 0.4648, 0.3533, 0.7631], ["Y", 0.3744, 0.6556, 0.5775], ["Zr", 0.4838, 0.3992, 0.3557], ["O", 0.1128, 0.8981, 0.3237], ["O", 0.6962, 0.7714, 0.4271], ["Y", 0.2242, 0.8503, 0.6251], ["O", 0.2379, 0.8878, 0.7596], ["O", 0.5167, 0.8803, 0.563], ["O", 0.4882, 0.649, 0.6536], ["Zr", 0.0367, 0.3621, 0.3082], ["O", 0.7491, 0.2329, 0.6777], ["Zr", 0.0679, 0.3203, 0.5538], ["O", 0.4572, 0.2885, 0.5927], ["O", 0.8985, 0.6608, 0.4617], ["O", 0.6666, 0.0549, 0.3661], ["O", 0.5823, 0.476, 0.4385], ["Y", 0.2215, 0.5981, 0.4033], ["O", 0.9068, 0.1621, 0.5089], ["Zr", 0.8853, 0.6428, 0.6894], ["Zr", 0.84, 0.3844, 0.6101], ["O", 0.93, 0.7615, 0.7645], ["O", 0.7679, 0.7182, 0.6516], ["O", 0.9902, 0.4029, 0.3881], ["Y", 0.204, 0.0447, 0.5004], ["O", 0.8936, 0.4949, 0.75], ["O", 0.9641, 0.172, 0.3526], ["Zr", 0.2659, 0.2231, 0.6311], ["O", 0.7835, 0.8428, 0.5387], ["O", 0.2571, 0.4141, 0.6019], ["Y", 0.3882, 0.7486, 0.2797], ["O", 0.2275, 0.7238, 0.5477], ["O", 0.723, 0.4488, 0.66], ["Zr", 0.7441, 0.7214, 0.2913], ["O", 0.543, 0.8183, 0.7679], ["O", 0.184, 0.2046, 0.8975], ["Zr", 0.1216, 0.9794, 0.7407], ["Y", 0.7644, 0.9538, 0.8119], ["Zr", 0.0942, 0.0788, 0.3373], ["O", 0.3837, 0.3819, 0.6905], ["O", 0.8953, 0.9319, 0.3101], ["Y", 0.4725, 0.0848, 0.3547], ["Zr", 0.8331, 0.4661, 0.3734], ["Zr", 0.1439, 0.2404, 0.8191], ["O", 0.5185, 0.5834, 0.5334], ["O", 0.3577, 0.0131, 0.5556], ["O", 0.825, 0.0436, 0.6177], ["O", 0.0796, 0.1113, 0.6813], ["O", 0.522, 0.9977, 0.2683], ["Y", 0.8367, 0.1918, 0.4279], ["O", 0.9777, 0.6116, 0.6184], ["Zr", 0.0337, 0.697, 0.281], ["Zr", 0.7168, 0.6617, 0.489], ["O", 0.4373, 0.0752, 0.4463], ["Y", 0.9015, 0.158, 0.6992], ["O", 0.407, 0.7268, 0.461], ["O", 0.6261, 0.3254, 0.347], ["O", 0.206, 0.746, 0.2425], ["O", 0.1212, 0.1411, 0.5655], ["O", 0.8414, 0.6562, 0.3518], ["Zr", 0.0344, 0.8048, 0.4025], ["Zr", 0.021, 0.6575, 0.5304], ["O", 0.0584, 0.3495, 0.8675], ["O", 0.071, 0.6594, 0.3681], ["O", 0.6914, 0.8352, 0.2279], ["O", 0.632, 0.995, 0.4689], ["Zr", 0.6339, 0.7436, 0.711], ["O", 0.056, 0.8497, 0.557], ["O", 0.3504, 0.4329, 0.8082], ["O", 0.9369, 0.5912, 0.8619], ["Y", 0.7574, 0.021, 0.2898], ["O", 0.1797, 0.8264, 0.461], ["O", 0.2018, 0.4501, 0.4931], ["Zr", 0.7179, 0.2943, 0.7551], ["Y", 0.2303, 0.4767, 0.6932], ["O", 0.2552, 0.6762, 0.6644], ["O", 0.3549, 0.471, 0.3925], ["O", 0.8777, 0.2319, 0.248], ["Y", 0.0513, 0.4984, 0.8085], ["Y", 0.5819, 0.5101, 0.6155], ["O", 0.9705, 0.4454, 0.5379], ["O", 0.0814, 0.0105, 0.4186], ["O", 0.7556, 0.3348, 0.441], ["O", 0.5223, 0.2227, 0.7276], ["O", 0.7287, 0.5146, 0.5452], ["O", 0.3829, 0.821, 0.3632], ["O", 0.7736, 0.1615, 0.7868], ["O", 0.6815, 0.224, 0.5666], ["Zr", 0.7256, 0.9898, 0.5457], ["Zr", 0.3603, 0.8103, 0.7362], ["Zr", 0.7849, 0.625, 0.8176], ["O", 0.3325, 0.1947, 0.3413], ["Y", 0.9441, 0.9285, 0.6124], ["Y", 0.5814, 0.2937, 0.4999], ["O", 0.0732, 0.3322, 0.7557], ["O", 0.6433, 0.3983, 0.812], ["O", 0.9979, 0.0456, 0.7992], ["Zr", 0.5722, 0.8458, 0.4031], ["O", 0.272, 0.1765, 0.7794], ["O", 0.0448, 0.8452, 0.6716], ["O", 0.3541, 0.2644, 0.4844], ["O", 0.2216, 0.5389, 0.3126], ["O", 0.8802, 0.7078, 0.2398], ["O", 0.285, 0.066, 0.6629], ["O", 0.7972, 0.9333, 0.7244], ["O", 0.9223, 0.4716, 0.2936], ["O", 0.5609, 0.5312, 0.2946], ["O", 0.6, 0.7977, 0.3226], ["Zr", 0.4024, 0.9065, 0.4967], ["O", 0.0037, 0.345, 0.6338], ["O", 0.6375, 0.5804, 0.7485], ["Zr", 0.3809, 0.4493, 0.4732], ["O", 0.4399, 0.9351, 0.6707], ["H", 0.8329, 0.2837, 0.2361], ["H", 0.2375, 0.2979, 0.2604], ["H", 0.5047, 0.0287, 0.233], ["H", 0.7443, 0.8509, 0.1939], ["H", 0.9672, 0.6288, 0.8991], ["H", 0.3699, 0.5278, 0.8156], ["H", 0.0698, 0.3337, 0.9063], ["H", 0.2743, 0.2278, 0.9121]]}, "definitions": "The barrier for holes is the channel's valence edge less the insulator's, and that for electrons is the insulator's conduction edge less the channel's. By our own rule, the glass's valence edge passes over one filled level for every 20 anions, which in oxides usually puts it 0.2 to 0.7 eV under the highest, and with nitrogen can put it further. Its conduction edge passes over up to as many empty levels that are spread over fewer than ten atoms.", "run_times": ["r²SCAN and HSE06 on the channel in our DFT code, 2 runs (3 to 12 atoms): 8 to 30 s each on 16 vCPUs (AMD EPYC, Intel Xeon).", "melt, quench and vibrations of the glass with PET-MAD, 6 runs (98 atoms): 1,517 to 1,562 s each on 4 vCPUs (AMD EPYC).", "r²SCAN relaxation of the glass in our DFT code, 6 runs (98 atoms): 111 to 409 s each on 16 vCPUs (AMD EPYC).", "levels of the glass in our DFT code, once with HSE06 and twice with dielectric-dependent PBE0, 6 runs (98 atoms): 197 to 481 s each on 16 vCPUs (AMD EPYC, Intel Xeon).", "melt and quench of the film with PET-MAD, 16 runs (124 atoms): 1,610 to 2,078 s each on 4 vCPUs (AMD EPYC).", "relaxation of the sheet on the film with PET-MAD and D3, 16 runs (160 atoms): 314 to 682 s each on 4 vCPUs (AMD EPYC, Intel Xeon).", "r²SCAN+rVV10 relaxation of the stack in our DFT code, 16 runs (160 atoms): 63 to 151 s each on 16 vCPUs (AMD EPYC, Intel Xeon)."]}